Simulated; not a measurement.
{"formula": "CuV2S4", "space_group": "Fd-3m", "property": "sound speeds, the Debye temperature, and rough estimates of the thermal conductivity", "method": {"name": "Christoffel's equation for sound, starting from the crystal as relaxed in r²SCAN+D4", "program": "dft", "in_general": "The elastic constants, from strained cells in the ground state's own method, give the speeds and the Debye temperature. Cahill's model gives the conductivity of a glass, and Slack's formula a rough one for the crystal, with no scattering calculated and the anharmonicity guessed from Poisson's ratio. In our test on 51 measured crystals, with r²SCAN's elastic constants, Slack's was typically off by a factor of 2.6, either way. The ground state's own program gives the stresses. Our own scripts fit the elastic constants to them, and apply the published formulas.", "caveats": ["The ground state's runs didn't search the filling of the open d or f shell, so a state of lower energy, perhaps with a gap, may have been missed."]}, "caution": "Some of these results are doubtful; see the notes after them.", "values": {"longitudinal_sound_speed_of_a_polycrystal_in_km/s": null, "shear_sound_speed_of_a_polycrystal_in_km/s": null, "Debye_mean_of_the_sound_speeds_in_km/s": null, "highest_sound_speed_in_any_direction_in_km/s": null, "lowest_sound_speed_in_any_direction_in_km/s": null, "acoustic_impedance_of_a_polycrystal_in_MRayl": null, "Debye_temperature_from_the_elastic_constants_in_K": null, "least_lattice_thermal_conductivity_at_300_K_by_Cahill's_model_in_W/(m_K)": null, "lattice_thermal_conductivity_at_300_K_by_Slack's_formula_in_W/(m_K)": null}, "structure": {"origin_choice": 2, "cell": {"a": 9.821}, "sites": [["Cu", "8a", 0.125, 0.125, 0.125], ["V", "16d", 0.5, 0.5, 0.5], ["S", "32e", 0.2556, 0.2556, 0.2556]], "relaxed_in": "r²SCAN+D4", "starting_structure": "a calculated one from the Materials Project"}, "notes_on_the_results": {"notes": ["Sound, from the elastic constants by the DFT code's r²SCAN+D4: not settled. A strained cell lies 1.3 meV per atom lower than it would if its stress were linear in the strain, so the stresses give no reliable elastic constants. That can happen where a strain lets an open shell's orbitals or spins settle into another state, or where the crystal is near an instability."]}, "run_times": {"this_calculation": ["r²SCAN+D4 relaxation in a fixed cell for the elastic constants, 3 runs (14 atoms, 10×10×10 k-mesh, spin-polarised): from 24 s (1 step) to 15 min (6 steps) on 16 vCPUs, summing to 20 min.", "dftd4, D4 dispersion coefficients under strain (14 atoms): 1 s on 4 vCPUs (AMD EPYC).", "Together these used 5.2 vCPU-hours."]}}